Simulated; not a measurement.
{"reaction": "[Sn(NH₃)₃(H₂O)₂]²⁺ + NH₃ ⇌ [Sn(NH₃)₄]²⁺ + 2 H₂O", "what": "Binding of NH₃, to give Sn(II) with 4 × ammonia, at a net charge of +2", "ligand": {"name": "ammonia", "as_a_neutral_molecule": "NH₃", "SMILES_without_its_movable_protons,_and_with_its_donors_numbered": "[NH3:1]"}, "about": "An equilibrium in water at 25 °C and infinite dilution, of the sort that decides what wet etches, cleans and polishes dissolve and keep in solution. A complex here has one central atom, and is given in its lowest form found, with whatever number of bound waters that has. Ions and ligands are crossed to fill series, so many of these species would really precipitate, polymerise or react further, or form too slowly to be seen, and none of that is considered.", "series": ["Binding of NH₃, to give M(II) with 4 × ammonia, at a net charge of +2", "Binding of L, with a charge of 0, to give Sn(II) with 4 × L, at a net charge of +2", "Binding of NH₃, to give Sn(II) with n × ammonia, at a net charge of +2"], "method": {"solvent": "There are two models of the water, both inside a continuum. The fuller one gives each solute 12 explicit outer waters, beyond any that are bound to its centre. The other has no outer waters. The continuum has no hydrogen bonds, and hydrates small or highly charged ions too weakly, so without outer waters a reaction that neutralises charge is often too favourable by many powers of ten.", "structures": "The learned potential OrbMol-v2, with a cheap continuum and corrections from DFT, searched the number of bound waters, the donors, the protons' places, the shape and the conformation. The lowest forms were then relaxed in B3LYP-D4 by PySCF, in C-PCM water with SMD's radii, with def2-SVP on H to F, def2-TZVP on heavier atoms (less the main groups' f functions), and diffuse functions on N, chalcogens and halogens. They were ranked by their free energy in ωB97M-V, the main method, less 8 kJ/mol for each bound water, which is our estimate of its gain from outer waters. The lowest was given outer waters, as were any close second and any likely form with one or two more bound waters, which may last only among outer ones. The lowest of those was then taken, by that method and the potential's vibrations, or by DFT's own where those were in doubt. It's used in every method. The model with no outer waters uses the form from which that cluster was begun, which needn't be its own lowest. Except under its clusters, a species is described below as it is with no outer waters.", "outer_waters": "The learned potential searched about 250 arrangements of the outer waters on that form, and B3LYP-D4 relaxed the whole of the likeliest cluster in which the solute keeps its protons and ligands. Its vibrations are from one-sided differences of DFT's forces, less the potential's estimate of their anharmonic error. A solute X has the chemical potential of X(H₂O)₁₂, less that of (H₂O)₁₂ at a twelfth of the liquid's concentration. One minimum so stands for the liquid's many arrangements. Bound waters may come off as it relaxes, which leaves more than 12 outer ones, and those further ones are subtracted at water's own chemical potential. The solute's conformation isn't searched again among the waters, so it may keep an inner hydrogen bond that they would really open. A free ligand, or an ion with only water's ligands, usually has the mean of two or three independent searches. Any CCSD(T) value with outer waters is ωB97M-V's, plus what CCSD(T) changes in the reaction without them, in which each proton is for this counted as H₃O⁺ less H₂O. There is none if a species has another form among the waters.", "free_energies": "All methods share the terms for nuclear motion: a rigid rotor with B3LYP-D4's unscaled harmonic vibrations, from differences of its forces, with Grimme's free-rotor entropy for modes under about 100 cm⁻¹. Small imaginary wavenumbers, which waters' nearly free turns often give, count as real. The terms include the spin's multiplicity and the symmetry number, which for a complex and its clusters is that of its donors on the nearest ideal polyhedron, halved if it's chiral and its ligand isn't. A linear complex has the whole molecule's, if that is larger. Other forms, conformers and orbital degeneracy aren't counted. Solutes are at 1 mol/L, and water is the pure liquid.", "energies": "Final energies are single points by PySCF, in the def2-TZVPD basis with density fitting, in SMD's continuum of water at 25 °C, with SMD18's radii for Br and I and at least 2 Å for each metal. Elements past Kr have def2's scalar-relativistic core potentials, and there is no other relativity, no spin–orbit coupling and no counterpoise correction. The second continuum is C-PCM, with 1.2 times the van der Waals radii (1.32 Å for H, and at least 2.4 Å for metals) and no surface tensions. The values in a vacuum are on the same structures. There most ions with two or more negative charges don't bind their last electrons, which only the basis holds in. CCSD(T) is a composite estimate of its basis limit in a vacuum, with ωB97M-V's solvation energy added: Hartree–Fock in quadruple zeta, MP2's correlation extrapolated from triple and quadruple zeta (both by PySCF), and Psi4's DLPNO-CCSD(T) less its local MP2 in triple zeta, with its normal cut-offs, but for a tight one on pairs and looser ones on triples. The bases are jun-cc-pV(n+d)Z for H, B to F and Al to Cl, cc-pwCVnZ for the d block, and aug-cc-pwCVnZ less its highest diffuse shell for the heavier p block, with core potentials from Cu on. The d block's outer cores and the heavier p block's d shells are correlated, and other cores are frozen. On 14 small reactions of ours, the local approximation was 0.014 eV (0.6% of their mean size) from canonical CCSD(T) on average, and at most 0.04 eV (3%), and bound every complex a little too weakly.", "water": "With outer waters, a water molecule's chemical potential is the step from (H₂O)₁₂ to (H₂O)₁₃, by the means of about 16 searches of each. Without them, it's that of one molecule in the continuum, at 55.34 mol/L.", "properties": "Charges, spins and Wiberg's bond orders are of ωB97M-V's orbitals in SMD, in intrinsic atomic orbitals that are built on the free atoms' Hartree–Fock orbitals. The frontier levels are that calculation's too, where the lowest empty one is often a diffuse state, and the dipole is about the centre of mass.", "tests": "Of 464 species that were searched again with twice the starts, 13 came out over 14 kJ/mol lower with outer waters, which is 2.5 powers of ten in a constant, and 13 as much higher. The largest fall was 25 kJ/mol. Of 925 searches of outer waters on ions that had several, 1 ended over 25 kJ/mol above their middle one, or the lower of two. Such a stray is left out, but wouldn't be noticed in a complex with a ligand, which nearly always has only one. In 189 reactions with no outer waters, ωB97M-V/def2-QZVPPD was 2.9 kJ/mol from the main method on average (4.2% of their free energies' mean size). In 189 reactions with no outer waters, ωB97M-V by Psi4 was 0.9 kJ/mol from the main method on average (1.3% of their free energies' mean size).", "runs": "The runs below include those on rival forms, whose warnings needn't apply to the forms that are used."}, "results": [{"model": "with 12 outer waters", "equation": "[Sn(NH₃)₃(H₂O)₂]²⁺ + NH₃ ⇌ [Sn(NH₃)₄]²⁺ + 2 H₂O", "known_error": "Against 553 binding constants that were measured, or follow from measured constants, ωB97M-V's values with 12 outer waters were 2.5 powers of ten off on average (50% of their mean size), with a mean error of +1.8. The other methods' average misses were: PBE0-D3(BJ) 3.3, r²SCAN-D4 2.9, CCSD(T) 2.5 (on 131). Between like-charged cases that differ only in the ion or the ligand, the 2741 changes were off by 67% of their measured mean size, and 92% of the 1754 of a power of ten or more had the right sign. Within one oxidation state, the 2708 changes were off by 67% of their measured mean size, and 92% of the 1736 of a power of ten or more had the right sign. The check of ωB97M-V, whose marks were 2 powers of ten, 50% and 85%, was missed. For the 270 with a ligand that we class, like this one, as binding by one donor, the mean error was +0.3, with a standard deviation of 1.9. For the 78 with this case's charges, the mean error was +2.4, with a standard deviation of 1.8. For the 15 with this ion, the mean error was +0.1, with a standard deviation of 3.9. For the 23 with this ligand, the mean error was +1.3, with a standard deviation of 1.1.", "scatter": "Independent searches of one solute's outer waters scatter by about 6 kJ/mol, which here is a standard deviation of about 1.5 in the value.", "log₁₀ K of binding": {"ωB97M-V": 0.6, "PBE0-D3(BJ)": 0.5, "r²SCAN-D4": -0.4, "CCSD(T)": 1.1}, "agreement": "The 4 methods differ in sign, and span 1.5. They share the structures and the model of the water, whose errors aren't in that spread."}, {"model": "with no outer waters", "equation": "[Sn(NH₃)₃(H₂O)₂]²⁺ + NH₃ ⇌ [Sn(NH₃)₄]²⁺ + 2 H₂O", "known_error": "Against 553 binding constants that were measured, or follow from measured constants, ωB97M-V's values with no outer waters were 9.3 powers of ten off on average (185% of their mean size), with a mean error of +9.3. The other methods' average misses were: PBE0-D3(BJ) 10.0, r²SCAN-D4 10.1, LC-ωPBE-D3(BJ) 10.4, CCSD(T) 9.1 (on 188). Between like-charged cases that differ only in the ion or the ligand, the 2741 changes were off by 121% of their measured mean size, and 93% of the 1754 of a power of ten or more had the right sign. Within one oxidation state, the 2708 changes were off by 120% of their measured mean size, and 93% of the 1736 of a power of ten or more had the right sign. The check of ωB97M-V, whose marks were 2 powers of ten, 50% and 85%, was missed. For the 270 with a ligand that we class, like this one, as binding by one donor, the mean error was +6.9, with a standard deviation of 5.1. For the 78 with this case's charges, the mean error was +4.3, with a standard deviation of 3.5. For the 15 with this ion, the mean error was +10.8, with a standard deviation of 7.8. For the 23 with this ligand, the mean error was +3.0, with a standard deviation of 1.5.", "log₁₀ K of binding": {"ωB97M-V": 2.7, "PBE0-D3(BJ)": 3.4, "r²SCAN-D4": 3.0, "LC-ωPBE-D3(BJ)": 3.6, "CCSD(T)": 3.3}, "agreement": "The 5 methods agree in sign, and span 0.9, or 33% of ωB97M-V's value. They share the structures and the model of the water, whose errors aren't in that spread.", "in_another_continuum": {"ωB97M-V in C-PCM": 1.7}}], "free_energy's_parts_kJ_per_mol": {"ωB97M-V energy in a vacuum": 27.7, "ωB97M-V SMD solvation": -38.6, "B3LYP-D4 nuclear motion, with spin and symmetry": -4.2, "total with no outer waters": -15.2, "ωB97M-V change to the model with outer waters": 12.0, "total with 12 outer waters": -3.2}, "species": [{"species": "[Sn(NH₃)₃(H₂O)₂]²⁺", "spin": "singlet", "coordination_number": 5, "shape": "irregular, and nearest to square pyramidal", "bonds_to_the_centre": [{"donor": "NH₃", "B3LYP-D4_lengths_Å": [2.311, 2.374, 2.375], "ωB97M-V_bond_orders": [0.47, 0.42, 0.42]}, {"donor": "H₂O", "B3LYP-D4_lengths_Å": [2.794, 2.808], "ωB97M-V_bond_orders": [0.14, 0.13]}], "ωB97M-V_charges_e": {"Sn": 1.07, "NH₃, on average": 0.26, "H₂O, on average": 0.08}, "most_positive_proton": {"on": "O", "ωB97M-V_charge_e": 0.42, "B3LYP-D4_bond_length_Å": 0.97}, "ωB97M-V_levels_eV": {"highest filled": -9.509, "lowest empty": 0.595}, "ωB97M-V_dipole_D": 9.54, "ωB97M-V_SMD_solvation_energy_kJ_per_mol": -872.1, "CCSD_T1_diagnostic": 0.0112, "B3LYP-D4_zero_point_energy_kJ_per_mol": 421.8, "symmetry_number": 1, "searched": {"relaxations by the learned potential": 352, "constitutions ranked by DFT": 14, "forms that DFT began to relax": 13}, "other_forms": [{"form": "[Sn(NH₃)₃(H₂O)]²⁺", "spin": "singlet", "shape": "seesaw", "donors": {"NH₃": 3, "H₂O": 1}, "free_energy_above_it_with_no_outer_waters_kJ_per_mol": {"ωB97M-V": -5.1, "PBE0-D3(BJ)": -6.1, "r²SCAN-D4": -4.7, "LC-ωPBE-D3(BJ)": -7.5}}, {"form": "[Sn(NH₃)₃]²⁺", "spin": "singlet", "shape": "trigonal pyramidal", "donors": {"NH₃": 3}, "free_energy_above_it_with_no_outer_waters_kJ_per_mol": {"ωB97M-V": -4.9, "PBE0-D3(BJ)": -7.3, "r²SCAN-D4": -3.6, "LC-ωPBE-D3(BJ)": -10.2}}], "forms_compared_with_outer_waters": {"about": "Each is from its own search, and as DFT left it. Their free energies are by ωB97M-V and the learned potential's vibrations, and are unsure by about 10 kJ/mol. ", "forms": [{"form": "[Sn(NH₃)₃(H₂O)₂]²⁺", "spin": "singlet", "shape": "square pyramidal", "donors": {"NH₃": 3, "H₂O": 2}, "free_energy_kJ_per_mol": 0}, {"form": "[Sn(NH₃)₃(H₂O)]²⁺", "spin": "singlet", "shape": "seesaw", "donors": {"NH₃": 3, "H₂O": 1}, "free_energy_kJ_per_mol": 11}]}, "its_clusters_with_outer_waters": [{"hydrogen_bonds_given_to_the_outer_waters": 7, "hydrogen_bonds_taken_from_them": 2, "ωB97M-V_charge_on_them_e": 0.21, "B3LYP-D4_bonds_to_the_centre_Å": {"NH₃": [2.308, 2.364, 2.377], "H₂O": [2.835, 2.849]}, "ωB97M-V_chemical_potential_less_that_with_no_outer_waters_kJ_per_mol": 11.3}]}, {"species": "NH₃", "spin": "singlet", "most_positive_proton": {"on": "N", "ωB97M-V_charge_e": 0.304, "B3LYP-D4_bond_length_Å": 1.023}, "ωB97M-V_most_negative_donor's_charge_e": -0.91, "ωB97M-V_levels_eV": {"highest filled": -10.225, "lowest empty": 1.528}, "ωB97M-V_dipole_D": 2.06, "ωB97M-V_SMD_solvation_energy_kJ_per_mol": -13.8, "CCSD_T1_diagnostic": 0.0081, "B3LYP-D4_zero_point_energy_kJ_per_mol": 88.7, "symmetry_number": 3, "searched": {"relaxations by the learned potential": 88, "constitutions ranked by DFT": 1, "forms that DFT began to relax": 1}, "its_clusters_with_outer_waters": [{"hydrogen_bonds_given_to_the_outer_waters": 0, "hydrogen_bonds_taken_from_them": 1, "ωB97M-V_charge_on_them_e": -0.11, "ωB97M-V_chemical_potential_less_that_with_no_outer_waters_kJ_per_mol": 13.4}, {"hydrogen_bonds_given_to_the_outer_waters": 0, "hydrogen_bonds_taken_from_them": 1, "ωB97M-V_charge_on_them_e": -0.12, "ωB97M-V_chemical_potential_less_that_with_no_outer_waters_kJ_per_mol": 7.4}, {"hydrogen_bonds_given_to_the_outer_waters": 1, "hydrogen_bonds_taken_from_them": 1, "ωB97M-V_charge_on_them_e": -0.1, "ωB97M-V_chemical_potential_less_that_with_no_outer_waters_kJ_per_mol": 12.0}]}, {"species": "[Sn(NH₃)₄]²⁺", "spin": "singlet", "coordination_number": 4, "shape": "distorted seesaw", "bonds_to_the_centre": [{"donor": "NH₃", "B3LYP-D4_lengths_Å": [2.319, 2.32, 2.49, 2.49], "ωB97M-V_bond_orders": [0.46, 0.46, 0.34, 0.34]}], "ωB97M-V_charges_e": {"Sn": 1.06, "NH₃, on average": 0.24}, "most_positive_proton": {"on": "N", "ωB97M-V_charge_e": 0.35, "B3LYP-D4_bond_length_Å": 1.025}, "ωB97M-V_levels_eV": {"highest filled": -9.264, "lowest empty": 0.669}, "ωB97M-V_dipole_D": 8.3, "ωB97M-V_SMD_solvation_energy_kJ_per_mol": -862.9, "CCSD_T1_diagnostic": 0.0112, "B3LYP-D4_zero_point_energy_kJ_per_mol": 398.5, "symmetry_number": 2, "searched": {"relaxations by the learned potential": 440, "constitutions ranked by DFT": 7, "forms that DFT began to relax": 11}, "B3LYP-D4_harmonic_wavenumbers_cm⁻¹": "81 100 107 111 116 128 154 167 199 231 252 337 337 493 499 514 518 604 643 675 678 1170 1172 1238 1242 1576 1577 1582 1584 1585 1586 1586 1591 3437 3437 3439 3440 3547 3549 3554 3555 3559 3559 3560 3560", "B3LYP-D4_atoms_Å": "Sn 0.000 0.000 0.000; N -1.253 0.861 1.752; H -1.419 1.865 1.639; H -2.171 0.409 1.815; H -0.793 0.733 2.660; N -0.956 -2.051 1.039; H -1.951 -2.132 0.810; H -0.499 -2.884 0.656; H -0.878 -2.111 2.059; N 1.156 2.151 0.489; H 0.595 2.938 0.151; H 2.049 2.193 -0.011; H 1.358 2.332 1.477; N 1.676 -0.650 1.467; H 1.840 -1.661 1.426; H 1.451 -0.423 2.442; H 2.567 -0.192 1.251", "its_clusters_with_outer_waters": [{"hydrogen_bonds_given_to_the_outer_waters": 6, "hydrogen_bonds_taken_from_them": 0, "ωB97M-V_charge_on_them_e": 0.21, "B3LYP-D4_bonds_to_the_centre_Å": {"NH₃": [2.273, 2.289, 2.472, 2.528]}, "ωB97M-V_chemical_potential_less_that_with_no_outer_waters_kJ_per_mol": 16.2}], "the_first_cluster's_B3LYP-D4_atoms_Å": "Sn 0.000 0.000 0.000; N -1.416 0.166 1.770; H -1.364 1.076 2.239; H -2.407 -0.014 1.553; H -1.150 -0.534 2.472; N -1.646 -1.759 -0.556; H -2.601 -1.389 -0.542; H -1.473 -2.084 -1.510; H -1.631 -2.591 0.050; N 1.420 1.020 1.827; H 1.187 2.009 1.947; H 2.411 0.975 1.576; H 1.324 0.577 2.745; N 0.968 -1.823 0.992; H 0.855 -2.673 0.435; H 0.540 -1.999 1.912; H 1.978 -1.672 1.133; O -0.316 0.028 5.322; H -0.816 0.775 4.901; H 0.595 0.348 5.402; O -3.049 -2.950 2.876; H -3.585 -3.553 3.412; H -2.582 -3.523 2.208; O -1.520 -4.300 1.124; H -1.843 -5.151 0.749; H -0.757 -4.524 1.705; O -2.445 -6.695 0.059; H -3.390 -6.843 0.224; H -2.357 -6.744 -0.906; O -1.725 2.048 4.140; H -1.740 2.855 4.702; H -2.670 1.794 4.006; O -4.329 1.212 3.672; H -4.931 1.920 3.400; H -4.358 0.552 2.938; O 0.509 -4.630 3.018; H 1.406 -4.548 2.659; H 0.296 -3.737 3.374; O -0.488 -2.137 3.647; H -0.419 -1.412 4.314; H -1.438 -2.374 3.572; O -4.242 -0.742 1.748; H -3.896 -1.594 2.104; H -4.574 -0.923 0.841; O 3.893 -1.336 1.335; H 4.120 -0.980 2.208; H 4.227 -0.672 0.713; O -1.754 4.331 5.745; H -1.403 5.114 5.292; H -1.203 4.246 6.540; O -5.152 -1.196 -0.847; H -4.743 -0.597 -1.491; H -4.930 -2.084 -1.170"}], "run_times": ["a search by a learned potential (OrbMol-v2, with a cheap continuum), with single points by B3LYP-D4 in C-PCM water in PySCF, 3 runs (3 to 19 atoms): 18 to 94 s each on 8 vCPUs (AMD EPYC, Intel Xeon).", "relaxation of the likeliest forms by B3LYP-D4 in C-PCM water, in PySCF, 4 runs (19 to 23 atoms): 76 to 598 s each on 8 vCPUs (AMD EPYC, Intel Xeon).", "a search by a learned potential (OrbMol-v2, with a cheap continuum), with single points and forces by B3LYP-D4 in C-PCM water in PySCF (22 atoms): 294 s on 8 vCPUs (AMD EPYC).", "relaxation of the likeliest forms by B3LYP-D4 in C-PCM water, in PySCF, 2 runs (3 to 4 atoms): 17 to 23 s each on 4 vCPUs (AMD EPYC).", "vibrations by B3LYP-D4 in C-PCM water, in PySCF, 3 runs (3 to 13 atoms): 5 to 298 s each on 4 vCPUs (AMD EPYC).", "def2-TZVPD single points in PySCF, in four functionals in SMD water, and in ωB97M-V also in C-PCM and a vacuum, 7 runs (3 to 19 atoms): 11 to 235 s each on 4 vCPUs (AMD EPYC, Intel Xeon).", "vibrations by B3LYP-D4 in C-PCM water, in PySCF, 3 runs (16 to 19 atoms): 123 to 218 s each on 16 vCPUs (AMD EPYC).", "a search of outer waters by a learned potential (OrbMol-v2, with a cheap continuum), 7 runs (40 to 56 atoms): 514 to 1,473 s each on 32 vCPUs (AMD EPYC, Intel Xeon).", "relaxation with outer waters by B3LYP-D4 in C-PCM water, in PySCF, 7 runs (40 to 56 atoms): 252 to 1,153 s each on 16 vCPUs (AMD EPYC, Intel Xeon).", "def2-TZVPD single points in PySCF, in three functionals in SMD water, 4 runs (52 to 56 atoms): 751 to 934 s each on 16 vCPUs (AMD EPYC).", "vibrations with outer waters by B3LYP-D4 in C-PCM water, in PySCF, 7 runs (40 to 55 atoms): 763 to 1,931 s each on 32 vCPUs (AMD EPYC).", "def2-TZVPD single points in PySCF, in three functionals in SMD water, 3 runs (40 atoms): 663 to 699 s each on 8 vCPUs (AMD EPYC).", "a search by a learned potential (OrbMol-v2, with a cheap continuum), with single points by B3LYP-D4 in C-PCM water in PySCF (20 atoms): 182 s on 16 vCPUs (AMD EPYC).", "a search by a learned potential (OrbMol-v2, with a cheap continuum), with single points and forces by B3LYP-D4 in C-PCM water in PySCF (23 atoms): 186 s on 16 vCPUs (AMD EPYC).", "a search for forms with more bound waters by a learned potential (OrbMol-v2, with a cheap continuum), with single points by B3LYP-D4 in C-PCM water in PySCF (20 atoms): 48 s on 8 vCPUs (AMD EPYC)."]}